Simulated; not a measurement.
{"formula": "MgMoTeO6", "space_group": "P2_12_12", "property": "point defect", "of": {"defect": "Mg on Te's site"}, "method": {"name": "HSE06 supercell at one k-point, with the atoms held where r²SCAN+rVV10 left them after a search in PBEsol, and corrected for its size", "program": "VASP 6.6.1, with our DFT code for the band gap and the permittivities, and pydefect 0.10.1 for the correction", "known_error": "This sort of defect wasn't checked systematically, but donors' levels deeper than 0.1 eV were 0.3 eV from measured ones on average, and anion vacancies' 0.5 eV; it binds localised holes less deeply than our study in r²SCAN, by up to 2 eV in the widest gaps."}, "notes": ["Charges from 0 to −2 were calculated, in a supercell of 72 atoms whose images lie 10.3 Å apart. There, at one mean-value k-point, away from Γ, VASP relaxed eight defect structures with PBEsol, and then, with r²SCAN+rVV10, the best at each charge that the defect held. A relaxation stops, often at its first step in the second functional, once it is predicted to gain under 4 meV more in the first or 8 meV in the second, and that gain is counted. One that runs out of steps may have up to 50 meV left. The size correction (after Kumagai and Oba) uses a static permittivity of 6 to 21 by axis.", "This Mg has no valence electron left to give once the defect's charge is −2, so at 0 the further holes are on the host's atoms. Only the nearest neighbours are listed, so longer bonds may be left out.", "In such a compound of Mo, HSE06's gap may be too wide as well as too narrow, and the levels' depths err with it.", "The remaining notes are on the crystal's structure and ground state.", "In a wide-gap oxide of Ti, V, Nb, Ta, Mo or W, the gap in r²SCAN+rVV10 is typically 0 to 15% below the measured edge of absorption, by our tests."], "caution": "Some of these results are doubtful; see the notes after them.", "structure": {"cell": {"a": 5.02, "b": 5.255, "c": 8.816}, "sites": [["Mg", "2a", 0, 0, 0.0317], ["Mo", "2b", 0, 0.5, 0.6889], ["Te", "2b", 0, 0.5, 0.2465], ["O", "4c", 0.1492, 0.2831, 0.5721], ["O", "4c", 0.2233, 0.671, 0.1065], ["O", "4c", 0.2346, 0.1733, 0.2068]], "relaxed_in": "r²SCAN+rVV10", "starting_structure": "a measured one from the Crystallography Open Database"}, "values": {"host_band_gap_eV": 4.19, "stable_charges": [0, -2], "further_charges_may_be_stable": true, "transition_levels": [{"charges": "0/-2", "above_valence_band_eV": 1.65, "below_conduction_band_eV": 2.54}]}, "ground_state": {"method": "r²SCAN+rVV10", "program": "our DFT code", "energy_above_hull_meV_per_atom": 11, "magnetic_order": "none"}, "notes_on_the_results": {"notes": ["VASP then ran HSE06 on three of the defect's structures and on the perfect cell, with the atoms held. Those are the states that were stable in r²SCAN or might become so, and the hybrid hasn't tested any other charge. The valence-band top is the perfect cell's highest level, moved by r²SCAN's step from its k-point to the true top, and the gap of 4.2 eV is HSE06's by our DFT code. These values leave out spin–orbit coupling, which narrows the ground state's gap by 0.03 eV.", "As the Fermi level rises through the gap, the defect's charge goes from 0 to −2. (0/−2) lies 1.65 eV above the valence-band top and 2.54 eV below the conduction-band bottom. It takes more than one electron at once (negative U), and there the charge −1 lies 0.15 eV higher. No positive state was found to be stable in the gap.", "Counting from the valence-band top, the study from r²SCAN+rVV10's energies, in the same gap, has (0/−1) unsettled at 1.18 eV; (−1/−2) at 2.01 eV. That study's energy at a charge of −1 isn't plain r²SCAN's, whose self-interaction tends to spread a carrier. The trapped hole's energy is taken from its orbital, as calculated in the same structure without that carrier.", "At a charge of −2, it has 4 O at 2.01 to 2.05 Å, where Te had 4 O at 1.89 to 2.11 Å. At a charge of 0, it has 4 O at 2.02 to 2.10 Å, where Te had 4 O at 1.89 to 2.11 Å, and 3 O atoms have moved 0.7 to 0.9 Å off their sites.", "At a charge of 0, HSE06 leaves a force of 0.8 eV/Å, net of any in the perfect cell, on an atom, so that state might gain up to some tenths of an eV by relaxing. With self-interaction taken out, the study in r²SCAN traps a hole 2.01 eV from the valence-band top, at a charge of −1. Methods can differ by half an eV or more on such a carrier, even on one structure.", "No run was made at a positive charge, since the search stops where PBEsol shows no level of the defect's own for more holes, so such a state isn't ruled out."]}, "run_times": {"this_property": ["Our DFT code, r²SCAN single point, 2 runs (18 atoms): 19 s (48 k-points) and 27 s (150 k-points) on 4 vCPUs (AMD EPYC).", "Our DFT code, r²SCAN single point with band energies (18 atoms, 48 k-points, bands at 72 k-points): 12 s on 16 vCPUs (AMD EPYC).", "Our DFT code, r²SCAN single point with band energies, 3 runs (18 atoms): from 19 s (48 k-points, bands at 27 k-points) to 22 s (72 k-points, bands at 4 k-points) on 4 vCPUs (AMD EPYC), summing to 63 s.", "Our DFT code, HSE06 single point with band energies (18 atoms, 24 k-points, bands at 6 k-points): 81 s on 16 vCPUs (AMD EPYC).", "Our DFT code, r²SCAN DFPT Γ-point phonons, permittivity and Born charges with their ground state (18 atoms, 48 k-points, further k-points of its own for the field's response): 58 s on 16 vCPUs (AMD EPYC).", "pydefect, finite-size charge corrections, 16 runs: 2 to 4 s each on 4 vCPUs, summing to 40 s.", "Its runs, timed or not, include those on the perfect crystal, and the semilocal search for the defect's structures."]}}